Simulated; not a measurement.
{"formula": "PtBr2", "space_group": "R-3m", "property": "orbital make-up of the electronic states", "method": {"name": "r²SCAN+rVV10, with Löwdin's projections of the states", "program": "our DFT code", "known_error": "In our tests on 61 crystals, our DFT code and VASP agreed within 0.05 eV on a centre and 1 point on a share nine times in ten, but another choice of orbitals often changes a share by 10 to 60% of itself, and typically moves a centre by 0.1 eV, or by 0.3 for an early metal's d and 0.7 for a metal's p."}, "notes": ["Our DFT code projects the states on free atoms' orbitals, made orthogonal by Löwdin's method, and our own script averages over energy, so counts and shares are approximate.", "A shell's centre is the mean energy of the middle 80% of its filled states, over all its element's atoms, and its marks are the means around their 10% and 90% points. Its count includes its share of the bonds, so a formally empty shell has one too.", "Energies are from the valence-band top, and states are counted down to −12 eV, or −17 for Br 4p. A shell may have gaps between its marks, so its centre is a mean and needn't be a level. Weight in a distant band can pull a mark far out, and the centre too.", "The shares of the highest filled and the lowest empty state are means over any states that are degenerate with them. Those within 0.3 eV can differ, since a flatter band nearby can outweigh that state.", "The rest of the states lies in shells that aren't named, such as most elements' outer s, or in no orbital, as between the atoms. Most metals' empty p shells aren't projected on, so their neighbours' counts and shares take in part of that weight.", "These states are calculated without spin–orbit coupling, which would split Br 4p and Pt 5d.", "The remaining notes are on the crystal's structure and ground state.", "With spin–orbit coupling a gap in r²SCAN+rVV10 is usually too narrow, so it needn't be nearer the real one than the gap without."], "caution": "The crystal's structure or ground state is in some doubt; see the notes after the results.", "values": {"filled_shells": {"Pt 5d": {"electrons_per_atom": 8.8, "centre_eV": -1.92, "lower_mark_eV": -5.0, "upper_mark_eV": -0.3}, "Br 4p": {"electrons_per_atom": 5.2, "centre_eV": -3.17, "lower_mark_eV": -5.5, "upper_mark_eV": -0.6}}, "shares_within_0.3_eV_of_the_valence_band_top_percent": {"Pt 5d": 63, "Br 4p": 29, "the rest": 7}, "shares_within_0.3_eV_of_the_conduction_band_bottom_percent": {"Br 4p": 47, "Pt 5d": 46, "the rest": 6}, "shares_of_the_highest_filled_state_percent": {"Pt 5d": 60, "Br 4p": 34, "the rest": 6}, "shares_of_the_lowest_empty_state_percent": {"Pt 5d": 48, "Br 4p": 45, "the rest": 6}}, "structure": {"cell": {"a": 13.569, "c": 9.133}, "sites": [["Pt", "18h", 0.0858, 0.9142, 0.8408], ["Br", "18f", 0.2531, 0, 0], ["Br", "18h", 0.085, 0.915, 0.3131]], "relaxed_in": "r²SCAN+rVV10", "starting_structure": "a calculated one from the Materials Cloud three-dimensional crystals database, as copied in the data set Massive Atomic Diversity"}, "ground_state": {"method": "r²SCAN+rVV10", "program": "our DFT code", "energy_above_hull_meV_per_atom": 33, "magnetic_order": "none"}, "notes_on_the_results": {"notes": ["The remaining notes are on the crystal's structure and ground state.", "The crystal's relaxation moved far from the starting structure.", "In our tests on crystals of molecules, so narrow a gap in r²SCAN+rVV10 was typically 25 to 40% narrower than HSE06's."]}, "run_times": {"this_property": ["Our DFT code, r²SCAN+rVV10 single point with density of states (18 atoms, 4×4×4 k-mesh, 8×8×8 k-mesh for the density of states): 31 s on 16 vCPUs (AMD EPYC)."]}}